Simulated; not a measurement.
{"formula": "Cs5Pb2S4", "space_group": "C2/m", "property": "orbital make-up of the electronic states", "method": {"name": "r²SCAN+rVV10, with Löwdin's projections of the states", "program": "our DFT code", "known_error": "In our tests on 61 crystals, our DFT code and VASP agreed within 0.05 eV on a centre and 1 point on a share nine times in ten, but another choice of orbitals often changes a share by 10 to 60% of itself, and typically moves a centre by 0.1 eV, or by 0.3 for an early metal's d and 0.7 for a metal's p."}, "notes": ["Our DFT code projects the states on free atoms' orbitals, made orthogonal by Löwdin's method, and our own script averages over energy, so counts and shares are approximate.", "A shell's centre is the mean energy of the middle 80% of its filled states, over all its element's atoms, and its marks are the means around their 10% and 90% points. Its count includes its share of the bonds, so a formally empty shell has one too.", "Energies are from the Fermi level, and states are counted down to −17 eV. A shell may have gaps between its marks, so its centre is a mean and needn't be a level. Weight in a distant band can pull a mark far out, and the centre too.", "Densities of states are of both spins, and are converged to about 5%, except beside narrow peaks and in dips. Those at the Fermi level are averaged over about 0.1 eV, so beside a steep edge they take in its tail.", "The empty d shell of Cs isn't projected on, though those of Ca, Sr and Ba are. So the other atoms' figures take in part of that weight, and can read up to about a fifth higher than they would beside one of those three.", "The rest of the states lies in shells that aren't named, such as most elements' outer s, or in no orbital, as between the atoms. Most metals' empty p shells aren't projected on, so their neighbours' counts and shares take in part of that weight.", "These states are calculated without spin–orbit coupling, which would split Cs 5p and Pb 6p."], "caution": "The crystal's structure or ground state is in some doubt; see the notes after the results.", "values": {"filled_shells": {"Cs 5p": {"electrons_per_atom": 5.9, "centre_eV": -10.24, "lower_mark_eV": -11.0, "upper_mark_eV": -9.8}, "Pb 6s": {"electrons_per_atom": 1.8, "centre_eV": -8.62, "lower_mark_eV": -11.7, "upper_mark_eV": -4.4}, "Pb 6p": {"electrons_per_atom": 2.1, "centre_eV": null, "lower_mark_eV": null, "upper_mark_eV": -0.7}, "S 3p": {"electrons_per_atom": 5.1, "centre_eV": -2.89, "lower_mark_eV": -4.6, "upper_mark_eV": -2.2}}, "states_at_the_fermi_level_per_eV_per_atom": 0.065, "mean_states_per_eV_per_atom_in_ranges_from_the_fermi_level": {"−1.5 to 0 eV": 0.061, "−0.3 to 0 eV": 0.069, "0 to 0.3 eV": 0.068, "0 to 1.5 eV": 0.38}, "shares_at_the_fermi_level_percent": {"Pb 6p": 57, "S 3p": 24, "Pb 6s": 6, "the rest": 13}, "states_at_the_fermi_level_per_eV_per_atom_of_its_element": {"Pb 6s": 0.02, "Pb 6p": 0.21, "S 3p": 0.043}}, "structure": {"cell": {"a": 18.253, "b": 5.023, "c": 10.14, "beta": 114.02}, "sites": [["Cs", "2a", 0, 0, 0], ["Cs", "4i", 0.2275, 0, 0.1158], ["Cs", "4i", 0.3737, 0, 0.5918], ["Pb", "4i", 0.0652, 0, 0.6884], ["S", "4i", 0.1987, 0, 0.6529], ["S", "4i", 0.4192, 0, 0.1573]], "relaxed_in": "r²SCAN+rVV10", "starting_structure": "a calculated one from the Alexandria database"}, "ground_state": {"method": "r²SCAN+rVV10", "program": "our DFT code", "energy_above_hull_meV_per_atom": 77, "magnetic_order": "none"}, "notes_on_the_results": {"notes": ["Part of Pb 6p lies far down, among the s bands, which pull its lower mark down to −11.4 eV, and can pull its centre too, which comes out at −3.80 eV, so neither is given as a value.", "Within 1.5 eV of the Fermi level the density of states, per eV and atom and averaged over about 0.1 eV, is highest (0.84) at +1.05 eV. It stays above half of that from +0.73 to +1.23 eV. Unaveraged, it is under 0.002, as in a gap or a very light band, from about −1.77 to −0.97 eV.", "The remaining notes are on the crystal's structure and ground state.", "The crystal's relaxation moved far from the starting structure."]}, "run_times": {"this_property": ["Our DFT code, r²SCAN+rVV10 single point with density of states (11 atoms, 256 k-points, 1,372-point k-mesh for the density of states): 2.1 min on 16 vCPUs (Intel Xeon)."]}}